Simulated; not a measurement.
{"formula": "La6Mg23Sb", "space_group": "Fm-3m", "property": "optical response and colour of a metal", "method": {"name": "r²SCAN", "program": "dft", "known_error": "In our tests on 21 metals, its reflectance near 633 nm missed the measured one by 4 percentage points in the median, but by 19 to 28 in copper, TiN and AuAl₂, and in an earlier test by 38 in VN."}, "notes": ["The spectrum is that of independent particles, without local fields or spin–orbit coupling. The free electrons' damping isn't calculated, but taken as 0.1 eV. The transitions between bands are smeared by 0.1 eV, and their lifetimes, which would smooth peaks and dips, are left out.", "A reflectance is a flat surface's at normal incidence, and the colour is that of its mirror reflection in daylight. They and ε are means over polarisations. The film is free-standing and has that mean ε, and the sunlight is AM1.5G. The sphere is far smaller than the wavelength, and a value for a range is a mean over photon energy. The dip is the lowest clear local minimum from 390 to 750 nm, and its place is only rough.", "r²SCAN misplaces the f levels of La, so the transitions from or to them are unreliable.", "The lowest plasmon is taken as the first energy at which ε₁ rises through zero with an ε₂ under 2, or under 5 if that zero is sharp. The strongest peak of energy loss can lie far higher. Over 8 eV ε₁ often grazes zero, so the plasmon can be many eV wide, and another zero could have counted. Its energy hasn't been tested against measurement."], "structure": {"cell": {"a": 14.712}, "sites": [["La", "24e", 0.2832, 0, 0], ["Mg", "4a", 0, 0, 0], ["Mg", "24d", 0, 0.25, 0.25], ["Mg", "32f", 0.1239, 0.1239, 0.1239], ["Mg", "32f", 0.328, 0.328, 0.328], ["Sb", "4b", 0.5, 0.5, 0.5]], "relaxed_in": "r²SCAN", "starting_structure": "a measured one from the Crystallography Open Database"}, "values": {"unscreened_plasma_energy_of_free_electrons_eV": 1.92, "lowest_plasmon_eV": 11.09, "interband_onset_eV": null, "reflectance_percent": {"450 nm": 61, "550 nm": 67, "633 nm": 68, "650 nm": 67}, "permittivity_at_633_nm": {"ε1": -13, "ε2": 20}, "dip_in_reflectance": {"wavelength_nm": 410, "reflectance_percent": 55}, "interband_ε2": {"0.5 eV": 87, "0.75 eV": 73, "1 eV": 47, "1.25 eV": 35, "1.5 eV": 30, "2 eV": 19, "3 eV": 9.6, "5 eV": 2.9}, "plasmonic_quality_−ε1/ε2_at_633_nm": 0.61, "colour_CIELAB": {"L*": 85, "a*": 0, "b*": 5, "C*": 5}, "sunlight_absorbed_by_an_opaque_piece_percent": 34, "daylight_through_a_10_nm_film_percent": 26, "absorption_of_a_small_sphere_in_water_um2_per_um3": {"400 to 700 nm": 20, "700 to 1350 nm": 4.2}, "mean_interband_ε2_from_800_to_2500_nm": 53}, "ground_state": {"method": "r²SCAN", "program": "dft", "energy_above_hull_meV_per_atom": 0, "magnetic_order": "none"}, "notes_on_the_results": {"notes": ["The mean ε₁ first rises through zero at 0.28 eV, but with an ε₂ of 115 that is too damped to count as a plasmon. The lowest zero that is sharp, or has little loss, is the plasmon at 11.09 eV.", "The mean ε₂ of the transitions between bands is already over 1 at 0.3 eV, the lowest energy that is looked at, so no onset is given. A clear window, in which it stays under 1 just above the plasmon, is looked for only where the plasmon lies under 5 eV.", "The absorption of a small sphere of it in water has no strong, clear peak between 0.5 and 5 eV, but rises to 167 μm² per μm³ by 5 eV. The sphere's plasmon needs ε₁ near −3.5 and a small ε₂."]}, "run_times": {"this_property": ["r²SCAN single point with independent-particle optics (30 atoms, 5×5×5 k-mesh, 289 empty bands): 19 min on 16 vCPUs (AMD EPYC)."]}}